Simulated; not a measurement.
{"formula": "Ba8Ni3Si43", "space_group": "R32", "property": "band gap", "method": {"name": "HSE06, without phonons or spin–orbit coupling", "program": "dft", "known_error": "In our tests HSE06 closed several narrow gaps, of up to 0.3 eV, and an optical one of 0.75 eV. A zero can also be false where the real crystal has a lower symmetry."}, "structure": {"cell": {"a": 14.591, "c": 17.84}, "sites": [["Ba", "6c", 0, 0, 0.2464], ["Ba", "9d", 0.237, 0, 0], ["Ba", "9e", 0.7365, 0, 0.5], ["Ni", "9d", 0.7505, 0, 0], ["Si", "6c", 0, 0, 0.0658], ["Si", "6c", 0, 0, 0.4349], ["Si", "9e", 0.249, 0, 0.5], ["Si", "18f", 0.0172, 0.8495, 0.1004], ["Si", "18f", 0.027, 0.1669, 0.6094], ["Si", "18f", 0.0636, 0.8073, 0.686], ["Si", "18f", 0.0641, 0.2433, 0.1873], ["Si", "18f", 0.0867, 0.5427, 0.4768], ["Si", "18f", 0.0877, 0.5445, 0.9795]], "relaxed_in": "r²SCAN", "starting_structure": "a calculated one from the Materials Project"}, "values": {"band_gap_eV": 0.0}, "ground_state": {"method": "r²SCAN", "program": "dft", "energy_above_hull_meV_per_atom": 11, "band_gap_eV": 0.0, "magnetic_order": "none"}, "run_times": {"this_property": ["HSE06 single point with band energies (54 atoms, 2×2×2 k-mesh, bands at 4 k-points): 2.1 min on 32 vCPUs (Intel Xeon)."]}}